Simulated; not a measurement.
{"formula": "Ca5Ag2Sn5", "space_group": "C2/m", "property": "electric field gradients and quadrupole couplings", "method": {"name": "r²SCAN", "program": "dft", "known_error": "In our tests on 74 crystals, 83 quadrupole couplings of various elements lay typically 10% from the measured ones, and within 25% four times in five, though small ones can be far off."}, "notes": ["The gradients are for atoms at rest. Vzz is the tensor's principal value of largest size. A coupling is the size of eQVzz/h, for the isotope's tabulated quadrupole moment Q (Stone, IAEA, INDC(NDS)-0833, 2021). A site's number counts its element's sites in the structure's order.", "Spin–orbit coupling is left out, which can move the gradients at and beside Sn. In our tests it moved some heavy elements' by next to nothing, and Bi's in Bi₂Se₃ by over half.", "The remaining notes are on the crystal's structure and ground state.", "The crystal's structure is within 0.1 Å of space group Immm."], "caution": "Some of these results are doubtful; see the notes after them.", "values": {"sites": {"Ca1": {"Vzz_1e21_V_per_m2": 1.85, "asymmetry": 0.56, "Vzz_axis": "at 90° to its shortest bond (to Sn)", "isotope": "43Ca", "quadrupole_coupling_size_MHz": 1.82, "highest_NQR_line_MHz": 0.378}, "Ca2": {"Vzz_1e21_V_per_m2": 1.73, "asymmetry": 0.92, "Vzz_axis": "at 82° to its shortest bond (to Ag)", "isotope": "43Ca", "quadrupole_coupling_size_MHz": 1.71, "highest_NQR_line_MHz": 0.333}, "Ca3": {"Vzz_1e21_V_per_m2": 1.8, "asymmetry": 0.88, "Vzz_axis": "at 82° to its shortest bond (to Ag)", "isotope": "43Ca", "quadrupole_coupling_size_MHz": 1.77, "highest_NQR_line_MHz": 0.348}, "Ag": {"Vzz_1e21_V_per_m2": -2.38, "asymmetry": 0.95}, "Sn1": {"Vzz_1e21_V_per_m2": -13.3, "asymmetry": 0.13}, "Sn2": {"Vzz_1e21_V_per_m2": 18.2, "asymmetry": 0.29}, "Sn3": {"Vzz_1e21_V_per_m2": -23.3, "asymmetry": 0.61}}}, "structure": {"cell": {"a": 16.706, "b": 4.828, "c": 10.016, "beta": 126.74}, "sites": [["Ca", "2a", 0, 0, 0], ["Ca", "4i", 0.1445, 0, 0.4521], ["Ca", "4i", 0.1456, 0, 0.8383], ["Ag", "4i", 0.3402, 0, 0.8392], ["Sn", "2d", 0, 0.5, 0.5], ["Sn", "4i", 0.2644, 0, 0.2647], ["Sn", "4i", 0.4992, 0, 0.197]], "relaxed_in": "r²SCAN", "starting_structure": "a calculated one from the Alexandria database"}, "ground_state": {"method": "r²SCAN", "program": "dft", "energy_above_hull_meV_per_atom": 69, "magnetic_order": "none"}, "notes_on_the_results": {"notes": ["At Ag, Sn1, Sn2 and Sn3, a coarser mesh of k-points may change the gradient by up to a quarter, or by 0.04 × 10²¹ V/m² where it is small.", "Where the asymmetry is near 1, Vzz's sign and axis say little.", "The remaining notes are on the crystal's structure and ground state.", "The crystal's relaxation moved far from the starting structure."]}, "run_times": {"this_property": ["r²SCAN single point with electric field gradients, 2 runs (12 atoms): 15 s (288 k-points) and 25 s (640 k-points) on 16 vCPUs (AMD EPYC)."]}}